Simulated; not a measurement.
{"material": "amorphous Si₅₉Mg₃₃Al₈ oxide", "nominal_atomic_percent": {"Al": 3.04, "Mg": 12.55, "O": 61.98, "Si": 22.43}, "how_its_cells_were_made": "The learned potential PET-MAD-S 1.6 cooled 6 melts of about 100 atoms (starting temperature 3500 to 4200 K) at 77 to 92 K/ps, with its pressure corrected to DFT's, to 45% of their starting temperature, and then to 300 K in a few ps. VASP, in r²SCAN+rVV10 without spin, then relaxed each glass's atoms and volume at 0 K. Springs kept the hot anions from pairing. So fast a quench leaves more disorder than a real glass has, and the composition may really crystallise or unmix.", "cell": "Number 4 of 6. One cell's values scatter about the glass's.", "atoms_in_the_cell": {"Al": 2, "Mg": 13, "O": 62, "Si": 23}, "structure": {"method": "A learned potential's quench, last relaxed in r²SCAN+rVV10 by our DFT code.", "cubic_cell_side_angstrom": 10.735, "positions_angstrom": {"Al": [[1.5, 9.86, 1.77], [5.4, 5.51, 5.59]], "Mg": [[5.72, 0.53, 1.03], [6.89, 3.84, 9.14], [4.24, 8.28, 1.19], [10.13, 4.51, 4.61], [3.46, 4.73, 2.31], [7.71, 0.43, 8.47], [2.28, 8.59, 9.58], [8.46, 2.48, 3.14], [3.68, 6.59, 7.88], [10.34, 10.08, 9.28], [2.33, 4.83, 5.58], [1.99, 1.37, 8.06], [5.18, 2.46, 4.47]], "O": [[0.56, 4.5, 6.13], [1.36, 10.18, 8.36], [6.7, 1.84, 2.18], [6.28, 10.62, 9.86], [9.08, 5.75, 3.82], [10.49, 9.94, 1.83], [1.12, 4.43, 9.88], [7.34, 2.46, 7.77], [9.21, 1.4, 1.53], [0.64, 1.53, 10.63], [3.79, 6.1, 5.08], [3.18, 4.75, 7.39], [6.41, 10.15, 4.48], [4.1, 0.54, 4.43], [9.44, 3.39, 10.6], [4.17, 6.71, 2.49], [2.21, 8.28, 1.35], [8.34, 7.17, 7.19], [6.14, 8.3, 0.43], [1.9, 7.11, 3.65], [9.76, 4.42, 8.25], [10.46, 3.07, 3.33], [8.6, 9.01, 5.4], [5.09, 3.8, 6.02], [9.21, 3.17, 6.02], [3.59, 4.35, 0.22], [7.42, 7.07, 2.28], [4.91, 3.32, 8.77], [7.81, 9.76, 1.86], [6.38, 8.32, 8.53], [7.12, 2.54, 4.81], [0.08, 8.46, 6.67], [2.14, 4.17, 3.72], [2.57, 8.11, 7.46], [8.01, 0.65, 6.24], [4.93, 9.89, 2.24], [2.82, 6.57, 9.71], [2.35, 10.68, 0.54], [5.93, 3.44, 0.21], [8.83, 0.37, 3.77], [0.34, 2.18, 7.65], [6.47, 5.76, 4.32], [1.7, 1.73, 4.44], [4.2, 8.6, 4.41], [2.8, 2.27, 9.71], [7.09, 5.71, 9.07], [4.18, 1.75, 0.69], [10.61, 7.24, 1.74], [8.92, 9.61, 8.03], [7.45, 4.32, 2.31], [2.02, 10.29, 5.93], [9.85, 5.97, 10.36], [1.88, 5.67, 1.33], [0.34, 8.38, 10.05], [4.14, 8.95, 9.96], [4.94, 3.62, 2.83], [2.05, 10.11, 3.35], [1.97, 2.39, 1.84], [9.09, 0.82, 9.77], [8.67, 8.15, 0.13], [3.4, 2.06, 6.92], [5.64, 6.44, 7.05]], "Si": [[5.71, 9.11, 9.75], [9.14, 10.64, 2.21], [6.19, 3.33, 1.85], [3.56, 7.19, 3.9], [10.11, 7.44, 0.18], [2.42, 0.3, 4.57], [10.24, 4.55, 9.77], [9.18, 8.54, 6.87], [2.33, 5.3, 10.5], [1.5, 9.2, 7.03], [4.94, 9.94, 3.84], [7.54, 8.26, 1.24], [4.1, 3.42, 7.31], [1.32, 2.83, 3.28], [9.82, 1.81, 0.04], [7.93, 10.39, 4.95], [7.63, 5.75, 3.23], [7.84, 2.31, 6.24], [2.29, 1.55, 0.42], [6.94, 6.86, 8.0], [10.47, 3.5, 7.09], [1.43, 7.05, 2.08], [4.3, 2.97, 10.31]]}}, "density": {"method": "The volume that VASP's r²SCAN+rVV10 gave after the learned potential's quench.", "known_error": "It was 4% from the measured density (root mean square) in 45 oxide glasses and dense films.", "g_per_cm3": 2.69}, "thermal_conductivity": {"method": "Calculated by the harmonic theory of Allen and Feldman, in r²SCAN+rVV10 without spin, by our plane-wave PAW DFT code. That relaxed the cell's atoms again at its volume, to 0.003 eV/Å, and found its force constants by perturbation theory, at 500 eV and Γ. They were interpolated to 4×4×4 wavevectors, with the long-ranged forces of the Born charges. A mode's diffusivity sums its couplings to the others by the heat flux, and we gave that sum's delta function a Gaussian's standard deviation of 1.4 meV, which is four spacings of the lower half of the modes. The modes have Bose–Einstein statistics, and the structure is frozen at every temperature. Anharmonicity, the long free paths of sound waves, any electrons' heat and a film's interfaces are left out.", "known_error": "It usually reads low, and it failed its check on films. For about 55 bulk oxide glasses at room temperature, it gave a median 0.8 of the measured value, and 0.65 to 1.1 for eight in ten. About a quarter of those were measured as diffusivities, which we multiplied by our own heat capacities. For 19 oxide and nitride films the median was 0.8 too, but that range was 0.5 to 1.6, and it predicted the changes between one laboratory's films no better than assuming none. In–Zn and In–Ga–Zn oxides read 0.45 to 0.75, and no oxide of Hf or Zr could be checked. Other temperatures are nearly unchecked, and the cold values can be much lower still, as Si₃N₄'s was at 100 K.", "at_300_k_w_per_m_k": 1.11, "along_x_y_and_z_at_300_k_w_per_m_k": [1.13, 1.1, 1.09], "by_temperature_w_per_m_k": {"100 K": 0.532, "150 K": 0.762, "200 K": 0.919, "250 K": 1.03, "300 K": 1.11, "400 K": 1.21, "500 K": 1.28, "600 K": 1.32}}, "dielectric_response": {"method": "Perturbation theory in r²SCAN+rVV10 by our DFT code, on a shifted 2×2×2 mesh, with the ions' part from the harmonic modes at Γ. One soft mode can dominate that part in a cell.", "known_error": "These weren't themselves checked against measurements. In 356 oxide cells both constants were a median 2% above those of a method in VASP, whose static constant erred by about 25% against measured oxides. That one was 1.6 to 1.8 times too high for five of nine films with much La or Zr, and only 0.4 to 0.6 of the four highest measured constants, those of Nb₂O₅, SrTa₂O₆, LaLuO₃ and a bismuth borate.", "electronic_dielectric_constant": 2.48, "static_dielectric_constant": 9.85, "mean_born_charges_e": {"Al": 2.69, "Mg": 2.05, "O": -1.69, "Si": 3.17}}, "run_times": ["r²SCAN+rVV10 relaxation, perturbation theory with a field and Allen–Feldman sums in our DFT code (100 atoms): 433 s on 16 vCPUs (AMD EPYC)."]}